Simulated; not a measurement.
{"formula": "CsPbF3", "space_group": "Pm-3m", "property": "orbital make-up of the electronic states", "method": {"name": "r²SCAN, with Löwdin's projections of the states", "program": "our DFT code", "known_error": "In our tests on 61 crystals, our DFT code and VASP agreed within 0.05 eV on a centre and 1 point on a share nine times in ten, but another choice of orbitals often changes a share by 10 to 60% of itself, and typically moves a centre by 0.1 eV, or by 0.3 for an early metal's d and 0.7 for a metal's p."}, "notes": ["Our DFT code projects the states on free atoms' orbitals, made orthogonal by Löwdin's method, and our own script averages over energy, so counts and shares are approximate.", "A shell's centre is the mean energy of the middle 80% of its filled states, over all its element's atoms, and its marks are the means around their 10% and 90% points. Its count includes its share of the bonds, so a formally empty shell has one too.", "What a shell has below the lowest energy that is counted, as in the 2s bands of N, O and F, is left out, so its count can be short.", "Energies are from the valence-band top, and states are counted down to −12 eV, or −17 for Cs 5p and Pb 6s. A shell may have gaps between its marks, so its centre is a mean and needn't be a level. Weight in a distant band can pull a mark far out, and the centre too.", "The shares of the highest filled and the lowest empty state are means over any states that are degenerate with them. Those within 0.3 eV can differ, since a flatter band nearby can outweigh that state.", "The rest of the states lies in shells that aren't named, such as most elements' outer s, or in no orbital, as between the atoms. Most metals' empty p shells aren't projected on, so their neighbours' counts and shares take in part of that weight.", "The empty d shell of Cs isn't projected on, so the other atoms' shares take in part of that weight.", "These states are calculated without spin–orbit coupling, which would split Cs 5p and Pb 6p.", "The remaining notes are on the crystal's structure and ground state.", "A real form can lie above another if it is made at high pressure or temperature. DFT can also misrank two forms, as r²SCAN puts rutile above anatase, and hcp Co above bcc.", "Without spin–orbit coupling, the gap in r²SCAN of a halide of Tl or Pb is typically about 10% too narrow.", "With spin–orbit coupling a gap in r²SCAN is usually too narrow, so it needn't be nearer the real one than the gap without."], "caution": "The crystal's structure or ground state is in some doubt; see the notes after the results.", "values": {"filled_shells": {"Cs 5p": {"electrons_per_atom": 5.9, "centre_eV": -8.24, "lower_mark_eV": -8.4, "upper_mark_eV": -8.0}, "Pb 6s": {"electrons_per_atom": 1.9, "centre_eV": -5.85, "lower_mark_eV": -8.5, "upper_mark_eV": -1.3}, "Pb 6p": {"electrons_per_atom": 0.7, "centre_eV": -4.86, "lower_mark_eV": -7.0, "upper_mark_eV": -2.8}, "F 2p": {"electrons_per_atom": 5.7, "centre_eV": -4.05, "lower_mark_eV": -5.5, "upper_mark_eV": -3.3}}, "shares_within_0.3_eV_of_the_valence_band_top_percent": {"F 2p": 56, "Pb 6s": 40, "Pb 6p": 3, "the rest": 1}, "shares_within_0.3_eV_of_the_conduction_band_bottom_percent": {"Pb 6p": 83, "F 2p": 1, "the rest": 15}, "shares_of_the_highest_filled_state_percent": {"F 2p": 58, "Pb 6s": 41}, "shares_of_the_lowest_empty_state_percent": {"Pb 6p": 85, "the rest": 15}}, "structure": {"cell": {"a": 4.832}, "sites": [["Cs", "1a", 0, 0, 0], ["Pb", "1b", 0.5, 0.5, 0.5], ["F", "3c", 0, 0.5, 0.5]], "relaxed_in": "r²SCAN", "starting_structure": "a measured one from the Crystallography Open Database"}, "ground_state": {"method": "r²SCAN", "program": "our DFT code", "energy_above_hull_meV_per_atom": 13, "magnetic_order": "none"}, "notes_on_the_results": {"notes": ["The highest energy at which Cs 5p holds most of the states is −8.03 eV, with no empty range between that and the next filled states.", "The remaining notes are on the crystal's structure and ground state.", "The crystal lies 13 meV per atom above another structure of this formula, one built by analogy with a form of CsSnF₃, in space group Pnma."]}, "run_times": {"this_property": ["Our DFT code, r²SCAN single point with density of states (5 atoms, 5×5×5 k-mesh, 12×12×12 k-mesh for the density of states): 10 s on 4 vCPUs (AMD EPYC)."]}}